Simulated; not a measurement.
{"formula": "FrPb2Cl5", "space_group": "I4/mcm", "property": "band gap", "method": {"name": "HSE06, without phonons or spin–orbit coupling, but for the values that name the coupling", "program": "dft", "known_error": "In our tests on ten halides of Tl or Pb, HSE06 without spin–orbit coupling missed the measured gap by 0.3 eV on average, either way."}, "notes": ["HSE06's band edges were sought on its k-mesh, at points where the ground state's bands lie at or near their edges, and where its own levels pointed to a narrower gap. So a place that symmetry doesn't fix is usually taken from those bands, and is only rough.", "The change that spin–orbit coupling makes to the gap is from HSE06 made self-consistent with it.", "In our tests on five halides of Tl or Pb, HSE06's gap with the coupling was 0.4 to 1.0 eV narrower than the measured one.", "Coordinates of k are in the reciprocal axes of the conventional cell.", "The remaining notes are on the crystal's structure and ground state.", "Nearly all the compounds of Fr from which the hull is built are copies of like elements' compounds, so a missing competing phase is likelier than usual."], "structure": {"cell": {"a": 8.1, "c": 14.893}, "sites": [["Fr", "4a", 0, 0, 0.25], ["Pb", "8h", 0.166, 0.666, 0], ["Cl", "4c", 0, 0, 0], ["Cl", "16l", 0.153, 0.653, 0.3761]], "relaxed_in": "r²SCAN+rVV10", "starting_structure": "a guess, made by putting other elements into another crystal's structure, with its cell estimated from like compounds, by learned potentials and a fit to DFT's volumes"}, "values": {"band_gap_eV": 4.82, "gap_type": "indirect", "valence_top_at": "near k = (0.55, 0, 0.04)", "conduction_bottom_at": "zone-boundary point k = (0, 0, 1)", "least_direct_gap_eV": 4.95, "least_direct_gap_at": "near k = (0.33, 0.33, 0)", "band_gap_with_spin_orbit_eV": 4.07, "least_direct_gap_with_spin_orbit_eV": 4.28}, "ground_state": {"method": "r²SCAN+rVV10", "program": "dft", "energy_above_hull_meV_per_atom": 0, "band_gap_eV": 4.24, "band_gap_with_spin_orbit_eV": 3.49, "magnetic_order": "none"}, "run_times": {"this_property": ["HSE06 single point with band energies, 2 runs (16 atoms): 9 s (2×2×2 k-mesh, bands at 3 k-points) and 26 s (16 k-points, bands at 5 k-points) on 32 vCPUs.", "HSE06+SOC single point with band energies (16 atoms, 2×2×2 k-mesh, bands at 3 k-points): 5.9 min on 32 vCPUs (Intel Xeon).", "Together these used 3.4 vCPU-hours."]}}